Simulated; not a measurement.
{"formula": "BaAg8Se6", "space_group": "R-3", "property": "electric field gradients and quadrupole couplings", "method": {"name": "r²SCAN+rVV10", "program": "dft", "known_error": "In our tests on 74 crystals, 83 quadrupole couplings of various elements lay typically 10% from the measured ones, and within 25% four times in five, though small ones can be far off."}, "notes": ["The gradients are for atoms at rest. Vzz is the tensor's principal value of largest size. A coupling is the size of eQVzz/h, for the isotope's tabulated quadrupole moment Q (Stone, IAEA, INDC(NDS)-0833, 2021). A site's number counts its element's sites in the structure's order."], "caution": "Some of these results are doubtful; see the notes after them.", "values": {"sites": {"Ag1": {"Vzz_1e21_V_per_m2": 11.5, "asymmetry": 0.0}, "Ag2": {"Vzz_1e21_V_per_m2": 8.01, "asymmetry": 0.61}, "Ba": {"Vzz_1e21_V_per_m2": -4.46, "asymmetry": 0.0, "Vzz_axis": "along c", "isotope": "137Ba", "quadrupole_coupling_size_MHz": 25.4, "highest_NQR_line_MHz": 12.7}, "Se": {"Vzz_1e21_V_per_m2": -12.9, "asymmetry": 0.34}}}, "structure": {"cell": {"a": 7.324, "c": 23.725}, "sites": [["Ag", "6c", 0, 0, 0.4218], ["Ag", "18f", 0.036, 0.2575, 0.1402], ["Ba", "3a", 0, 0, 0], ["Se", "18f", -0.0024, 0.705, 0.7483]], "relaxed_in": "r²SCAN+rVV10", "starting_structure": "a calculated one from the Alexandria database"}, "ground_state": {"method": "r²SCAN+rVV10", "program": "dft", "energy_above_hull_meV_per_atom": 109, "magnetic_order": "none"}, "notes_on_the_results": {"notes": ["At Ag1, Ag2 and Se, a coarser mesh of k-points may change the gradient by up to a quarter, or by 0.04 × 10²¹ V/m² where it is small.", "The remaining notes are on the crystal's structure and ground state.", "The ground state's Fermi level lies about 0.5 eV below a gap of about 0.8 eV, with 2 holes between them for every 15 atoms."]}, "run_times": {"this_property": ["r²SCAN+rVV10 single point with electric field gradients, 2 runs (15 atoms): 14 s (245 k-points) and 30 s (648 k-points) on 16 vCPUs (Intel Xeon)."]}}